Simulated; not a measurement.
{"property": "capture of carriers at a defect's level", "host": "Hf₀.₅Zr₀.₅O₂ in hafnia's polar orthorhombic form, with Hf and Zr in alternate (001) planes", "formula": "HfZrO4", "space_group": "Pc", "defect": "C on a site of O next to Sc on a site of Hf", "symbol": "C_O–Sc_Hf", "level": "(0/-1)", "lies_on": "site 2 of O's 4 kinds (2 Hf and 1 Zr at a mean 2.11 Å in the crystal)", "series": ["Capture at the levels of C_O–Sc_Hf in Hf₀.₅Zr₀.₅O₂ in hafnia's polar orthorhombic form, with Hf and Zr in alternate (001) planes", "Capture at the (0/-1) level of C_O in Hf₀.₅Zr₀.₅O₂ in hafnia's polar orthorhombic form, with Hf and Zr in alternate (001) planes, alone and with a neighbouring defect", "Capture at the (0/-1) level of Sc_Hf in Hf₀.₅Zr₀.₅O₂ in hafnia's polar orthorhombic form, with Hf and Zr in alternate (001) planes, alone and with a neighbouring defect"], "method": "Every value is calculated by DFT, and not measured, in our plane-wave PAW DFT code. Each is under its method's name: the screened hybrid HSE06; DD-r²SCAN, which is r²SCAN with a share of 1/ε∞ = 0.205 of unscreened exact exchange; the middle-range hybrid HISS; or plain r²SCAN, whose gap is too narrow. The cell has 144 sites, on r²SCAN's lattice, with one mean-value k-point and smooth cutoffs centred on 510 eV (HSE06 and HISS) and 540 eV (DD-r²SCAN and r²SCAN). Each charge's start came from a search of many sites, shapes and spins in r²SCAN and HSE06, on an earlier build. HSE06 relaxed those starts. To find two states that a downhill path joins, one charge's structure is then given the other charge and relaxed. Each method relaxed both states at those spins, and followed each along the line through the minima, with closed shells kept unpolarised. Lower electronic states were searched for at both minima's structures, and not at the other points. The points take a looser SCF tolerance than the default, which moved a test's energy by under 0.2 meV. Where the carrier leaves its orbital on the defect, the difference of the two curves is extended as a straight line. Levels have Kumagai and Oba's correction (Phys. Rev. B 89, 195205), and count from that method's own band edges. The ions beyond the cell are added, as a second vibration that a point charge displaces, to the relaxation energies, Huang–Rhys factors, light, barriers and cross-sections. Cross-sections follow Alkauskas, Yan and Van de Walle (Phys. Rev. B 90, 075202), on each method's anharmonic curves. All take HSE06's electron–phonon coupling with the bands within 26 meV of the edge, uncorrected for the cell's charge, and a point charge's Sommerfeld factor at HSE06's harmonic mean mass. That analysis is by our own code. There is no spin–orbit coupling, dispersion term, vibrational entropy or narrowing of the gap by vibrations.", "lab_check": {"result": "This kind missed most of the marks that were set before it was compared with measurements. Only its levels passed. The figures are HSE06's, mostly for Si, Ge and GaN, and no gate oxide or silicon nitride was checked.", "levels": "Passed in HSE06 and DD-r²SCAN, and missed in the other two. 55 of 57 were found, and missed by 0.13 eV on average (10% of the gap), and by up to 0.67. DD-r²SCAN's missed by 0.13, HISS's by 0.18 and r²SCAN's by 0.28. Differences within a host missed by 0.14 eV, which is 90% of their mean size, though those over 0.2 eV had the right sign in 93% of pairs. The only three in oxides (Ga₂O₃ and ZnO) were all about 0.4 eV too shallow (34 to 71% of their depth). HSE06's gaps of GaN and AlN are 8% too narrow, and the other hybrids' 5 to 16% too wide. Oxides' gaps may be further off.", "relaxation_energies": "Missed. 20 were too large by 0.17 eV on average (53% of the measured mean), as an offset and not a factor, and the other hybrids' were larger still. In GaN about 0.07 eV of that comes from how the measured ones are defined. Changes within a host were good to 28%, and those over 0.1 eV had the right sign in 96% of pairs. Ten phonon energies were 37% too low, largely as they leave out the ions beyond the cell.", "light": "Missed. All 16 energies were too low, by 0.45 eV on average (17%; DD-r²SCAN's missed by 12% and HISS's by 11%) and by up to 1.3 in ZnO, though changes over 0.2 eV within a host all had the right sign. Ten widths in GaN were within 11% on average, but their order was unreliable.", "cross_sections": "Missed badly. 30 of 44 got a value. The 16 that release under three times their relaxation energy were off by a median factor of 10, and by up to 10⁵. The other 14 were off by a median factor of about 6,000, and by up to 10¹⁰ or more, nearly all too low, as were all 7 at attractive centres.", "barriers": "Missed. The cross-sections' own had a value for only 11, which missed by 0.02 eV on average, or as much as their size. Of the 16 classical barriers on the curves, 8 were under 0.1 eV, and the rest were 0.12 to 2.3 eV. So a high barrier or a small cross-section here doesn't show that the real capture is slow."}, "known_error": "A random sample, of 69 levels of 25 defects, was repeated in HSE06 in a cell about twice as large, at one k-point. In gaps over 2 eV the levels moved by 0.3% of the gap on average, the relaxation energies by 1.5% of their mean and the barriers by 5% of theirs. In narrower gaps those were 1.3%, 7% and 27%, the last mostly in a few cases. Cross-sections typically moved under twofold, but at worst by over 10⁵ (in Ge). By the later, fuller set of those repeats, about one in nine distances between the minima, and one in seven Huang–Rhys factors, moved by 10% or more. Searching 26 crossings in all coordinates changed their barriers by about 20% of their mean, and lowered 5 by over 0.1 eV. In a small cell, VASP's HSE06 repeated 172 sums of the two relaxation energies to 0.3% of their mean in the wider gaps, and to 0.5% in the narrower. In one more it ended in another electronic state, and was 55% higher. A barrier that rests on an extended curve is rough. Searching 61 defects again, with three times the random moves, found a lower state at 7 of their 183 stable charges (4%).", "definitions": "Q is the mass-weighted distance along the straight line from the higher charge's minimum (x = 0) to the lower's (x = 1). A charge's relaxation energy is its energy at the other's structure above its own minimum. Its phonon energy is from the cell's curvature along Q about that minimum, and its Huang–Rhys factor counts the phonons in its relaxation. A barrier on the curves is the least classical energy at which the two states meet, with the carrier at its band's edge. Tunnelling or a crossing off the line can make a real activation energy far lower, and a repulsive centre's field adds to it. Marcus's is (released − λ)²/4λ, for the mean relaxation energy λ, where the two are within twofold. A capture is inverted if it releases more than the final charge's relaxation energy. Light's energies are vertical ones, between the level and that band's edge. They're given where they lie in the gap and both charges keep the carrier on the defect, and don't show that it glows. A width is at half height, for a Gaussian. It takes one vibration along the line for all those in the cell, and so is narrower than they would give wherever soft and stiff ones both take part. A cross-section is for direct capture by many phonons alone, into one final structure, and is the coefficient over √(3kT/m), with the density-of-states mass. It leaves out capture through excited or hydrogen-like states, other vibrations, Auger capture and light, so a real one can be far larger. The carrier is taken to be in its band, though many oxides trap holes by themselves. A host's atom between the sites, with an empty site beside it, has sometimes just swung aside by about 1 Å, with its bonds whole. A small v is a vacancy.", "notes_with_values_in_HSE06_unless_they_name_another_method": ["In this host HSE06 traps a hole with no defect, about 0.35 eV from its band's edge. So a defect binds one only by as much as its level is deeper than that.", "Some of these results are doubtful; see the notes after them."], "band_gap_eV": {"HSE06": 5.62, "DD-r²SCAN": 6.33, "HISS": 6.49, "r²SCAN": 4.47}, "level_above_valence_band_eV": {"HSE06": 3.21, "DD-r²SCAN": 3.65, "HISS": 3.88, "r²SCAN": 2.47}, "distance_between_the_minima_u½Å": {"HSE06": 3.03, "DD-r²SCAN": 3.02, "HISS": 3.05, "r²SCAN": 2.97}, "longest_move_of_an_atom_Å": {"HSE06": 0.23, "DD-r²SCAN": 0.22, "HISS": 0.22, "r²SCAN": 0.22}, "part_of_each_relaxation_energy_from_ions_beyond_the_cell_eV": 0.29, "states": [{"charge": 0, "net_spin_μB": 1, "structure_in_HSE06": "One C lies 0.65 Å from a 3-fold site of O, with 1 O at 1.38 Å, 1 Hf at 2.23 Å, 1 Sc at 2.26 Å and 2 Zr at 2.36 to 2.59 Å. One Sc lies 0.31 Å from a 7-fold site of Hf, with 6 O at 2.02 to 2.28 Å and 1 C at 2.26 Å. Those two atoms are 2.26 Å apart. Of the host's other atoms, these have drawn apart: Hf–O from 2.14 to 3.03 Å.", "relaxation_energy_eV": {"HSE06": 1.13, "DD-r²SCAN": 1.17, "HISS": 1.2, "r²SCAN": 1.08}, "phonon_energy_meV": {"HSE06": 28, "DD-r²SCAN": 29, "HISS": 30, "r²SCAN": 28}, "Huang_Rhys_factor": {"HSE06": 33.0, "DD-r²SCAN": 34.0, "HISS": 35.0, "r²SCAN": 32.0}}, {"charge": -1, "net_spin_μB": 0, "structure_in_HSE06": "One C lies 0.67 Å from a 3-fold site of O, with 1 O at 1.50 Å, 2 Zr at 2.15 to 2.52 Å, 1 Hf at 2.20 Å and 1 Sc at 2.20 Å. One Sc lies on a 7-fold site of Hf, with 6 O at 2.06 to 2.27 Å and 1 C at 2.20 Å. Those two atoms are 2.20 Å apart. Of the host's other atoms, these have drawn apart: Hf–O from 2.14 to 2.80 Å.", "relaxation_energy_eV": {"HSE06": 1.12, "DD-r²SCAN": 1.15, "HISS": 1.21, "r²SCAN": 1.05}, "phonon_energy_meV": {"HSE06": 29, "DD-r²SCAN": 30, "HISS": 30, "r²SCAN": 29}, "Huang_Rhys_factor": {"HSE06": 32.0, "DD-r²SCAN": 32.0, "HISS": 34.0, "r²SCAN": 30.0}}], "electron_capture": {"reaction": "C_O–Sc_Hf(0) + e⁻ → C_O–Sc_Hf(-1)", "centre": "neutral", "energy_released_eV": {"HSE06": 2.41, "DD-r²SCAN": 2.69, "HISS": 2.61, "r²SCAN": 2.0}, "Marcus's_barrier_eV": {"HSE06": 0.36, "DD-r²SCAN": 0.5, "HISS": 0.41, "r²SCAN": 0.2}, "emitted_light_eV": {"HSE06": 1.29, "DD-r²SCAN": 1.53, "HISS": 1.41, "r²SCAN": 0.95}, "its_width_at_0_K_eV": {"HSE06": 0.49, "DD-r²SCAN": 0.5, "HISS": 0.51, "r²SCAN": 0.48}, "absorbed_light_that_frees_the_carrier_eV": {"HSE06": 3.54, "DD-r²SCAN": 3.85, "HISS": 3.82, "r²SCAN": 3.08}, "doubts_on_the_cross_section": "With the coupling at C_O–Sc_Hf(0) instead, HSE06 gives 1.9e-20 cm².", "direct_multiphonon_cross_section_at_300_K_cm²": {"HSE06": 1.2e-18, "DD-r²SCAN": 3e-20, "HISS": 3.7e-19, "r²SCAN": 6.9e-17}, "its_range_among_the_hybrids_in_decades": 1.6, "in_HSE06": {"coupling_eV_per_u½Å": 0.036, "coupling_taken_at": "C_O–Sc_Hf(-1)", "Sommerfeld_factor_at_300_K": 1.0, "coefficient_at_300_K_cm³_per_s": 1e-11, "cross_section_cm²": {"150 K": 2.6e-19, "450 K": 5.4e-18}, "its_activation_energy_near_300_K_eV": 0.09}}, "hole_capture": {"reaction": "C_O–Sc_Hf(-1) + h⁺ → C_O–Sc_Hf(0)", "centre": "attractive", "energy_released_eV": {"HSE06": 3.21, "DD-r²SCAN": 3.65, "HISS": 3.88, "r²SCAN": 2.47}, "Marcus's_barrier_eV": {"HSE06": 0.96, "DD-r²SCAN": 1.33, "HISS": 1.48, "r²SCAN": 0.46}, "emitted_light_eV": {"HSE06": 2.08, "DD-r²SCAN": 2.48, "HISS": 2.68, "r²SCAN": 1.39}, "its_width_at_0_K_eV": {"HSE06": 0.51, "DD-r²SCAN": 0.51, "HISS": 0.51, "r²SCAN": 0.5}, "absorbed_light_that_frees_the_carrier_eV": {"HSE06": 4.33, "DD-r²SCAN": 4.8, "HISS": 5.09, "r²SCAN": 3.52}, "doubts_on_the_cross_section": "An attractive centre often captures much faster through its hydrogen-like states.", "direct_multiphonon_cross_section_at_300_K_cm²": {"HSE06": "under 1e-24", "DD-r²SCAN": "under 1e-24", "HISS": "under 1e-24", "r²SCAN": 1.4e-20}, "in_HSE06": {"coupling_eV_per_u½Å": 0.0023, "coupling_taken_at": "C_O–Sc_Hf(0)", "Sommerfeld_factor_at_300_K": 9.0}}, "agreement_between_methods": {"the_level_lies": {"in the gap's upper half": "HSE06, DD-r²SCAN, HISS and r²SCAN"}, "the_lower_barrier_on_the_curves_is": {"the electron's": "HSE06, DD-r²SCAN, HISS and r²SCAN"}, "the_electron's_capture_is": {"inverted": "HSE06, DD-r²SCAN, HISS and r²SCAN"}, "the_hole's_capture_is": {"inverted": "HSE06, DD-r²SCAN, HISS and r²SCAN"}, "range_of_λ_among_the_hybrids_as_percent_of_its_mean": 7}, "atoms_in_HSE06": {"orbital_that_takes_the_carrier": "By Löwdin's projections at x = 0.5 and one k-point, which can make like atoms differ, it has 48% on C1 (mostly p), 13% on O1 (mostly p), 13% on Zr1 (mostly d) and 11% on Hf1 (mostly d), and 2% on the half of the atoms that is furthest from the defect.", "bonds_and_near_distances_that_change_most_Å_from_0_to_-1": ["Zr1–O11 2.346 → 2.684", "Hf2–O1 3.028 → 2.801", "Zr1–C1 2.360 → 2.145", "O1–C1 1.379 → 1.497", "O9–Zr1 2.116 → 2.204", "Hf1–O10 2.184 → 2.259"], "columns": "atom | place at x = 0, in Å from the defect's middle | move to x = 1, in Å | moments at x = 0 and 1, in μB | Bader charges likewise", "nearest_atoms": ["C1 | 0.60 -0.79 -0.54 | -0.01 -0.01 -0.01 | 0.47 0.00 | -0.54 -1.01", "Sc1 | -0.60 0.79 0.54 | 0.01 -0.01 -0.09 | 0.03 0.00 | 2.09 2.08", "O1 | -0.77 -0.97 -0.50 | -0.10 -0.12 0.13 | 0.16 0.00 | -1.27 -1.24", "O2 | -2.03 1.62 1.70 | 0.01 -0.01 -0.02 | 0.00 0.00 | -1.37 -1.38", "O3 | 0.68 1.97 1.68 | 0.00 -0.01 -0.01 | 0.00 0.00 | -1.38 -1.39", "O4 | 0.50 1.92 -0.91 | -0.01 0.09 0.01 | 0.03 0.00 | -1.39 -1.39", "O5 | -0.10 -0.40 2.33 | 0.01 0.00 0.01 | 0.00 0.00 | -1.36 -1.35", "Hf1 | 2.06 -2.21 0.38 | -0.05 0.00 -0.01 | 0.12 0.00 | 2.68 2.66", "O6 | -2.20 1.56 -0.90 | 0.01 0.01 -0.02 | 0.00 0.00 | -1.38 -1.39", "Zr1 | 1.66 0.50 -2.21 | -0.13 -0.09 0.16 | 0.10 0.00 | 2.67 2.55", "O7 | 0.41 -3.33 -0.93 | 0.00 -0.04 0.00 | 0.01 0.00 | -1.37 -1.37", "Zr2 | -0.77 -2.16 -2.25 | 0.00 0.02 0.07 | 0.01 0.00 | 2.69 2.68", "O8 | -0.02 -0.48 -3.11 | -0.04 -0.03 -0.02 | 0.00 0.00 | -1.35 -1.35", "O9 | 0.67 1.89 -3.47 | -0.01 -0.02 0.02 | 0.00 0.00 | -1.38 -1.39", "Hf2 | -3.35 -2.23 0.45 | 0.05 0.01 -0.01 | 0.00 0.00 | 2.75 2.75", "O10 | 3.28 -3.53 1.61 | 0.02 -0.03 0.03 | 0.02 0.00 | -1.38 -1.39", "O11 | 3.32 1.56 -3.48 | 0.07 0.08 -0.05 | 0.01 0.00 | -1.38 -1.37"]}, "curves_in_HSE06": {"columns": "x | Q in u½Å | the cell's energy in eV above its own minimum, of C_O–Sc_Hf(0) | of C_O–Sc_Hf(-1). Brackets mark a point that the curve leaves out, as one charge's electrons are changing their state there or before it, and a dash one that wasn't obtained.", "points": ["-1.52 | -4.61 | 2.656 | (5.236)", "-1.17 | -3.55 | 1.440 | 3.766", "-0.80 | -2.43 | 0.625 | 2.574", "-0.40 | -1.22 | 0.149 | 1.590", "0.00 | 0.00 | 0.000 | 0.836", "0.25 | 0.76 | 0.054 | 0.484", "0.50 | 1.52 | 0.213 | 0.222", "0.75 | 2.27 | 0.477 | 0.058", "1.00 | 3.03 | 0.848 | 0.000", "1.39 | 4.22 | 1.673 | 0.157", "1.76 | 5.34 | 2.746 | 0.622", "2.12 | 6.42 | 4.113 | 1.422", "2.48 | 7.50 | (5.742) | 2.624"]}, "host_crystal": {"primitive_cell_Å": ["0.0000 5.0511 0.0000", "-0.0077 0.0000 5.0781", "5.2654 0.0000 -0.0080"], "supercell_matrix": [[-2, 1, -1], [1, -2, -1], [-1, -2, 1]], "nearest_image_Å": 12.5, "means_over_directions_in_r²SCAN": {"optical_permittivity": 4.88, "static_permittivity": 23.6, "mean_longitudinal_optical_phonon_meV": 83}, "masses_of_one_band_and_valley_in_HSE06": {"electron": {"density_of_states": 1.8, "harmonic_mean": 1.8}, "hole": {"density_of_states": 2.5, "harmonic_mean": 1.7}}}, "notes_on_the_results": {"notes_with_values_in_HSE06_unless_they_name_another_method": ["C_O–Sc_Hf(0) is never the lowest charge (a negative U), by at least 0.03 eV: +1 and -1 are equal at 3.24 eV from the valence band's edge."]}, "run_times": ["HSE06 relaxation and search for lower electronic states in our DFT code, 3 runs (144 atoms): 30 to 43 s each on one H100.", "HSE06 in our DFT code: both charges' relaxations, the points of both curves, and the searches for lower electronic states (144 atoms): 278 s on one H100.", "HSE06 relaxation of the perfect supercell, and band edges in the primitive cell, in our DFT code (144 atoms): 24 s on one H200.", "HSE06 electron–phonon couplings with the band edges in our DFT code (144 atoms): 168 s on one H100.", "DD-r²SCAN in our DFT code: both charges' relaxations, the points of both curves, and the searches for lower electronic states (144 atoms): 371 s on one H100.", "DD-r²SCAN relaxation of the perfect supercell, and band edges in the primitive cell, in our DFT code (144 atoms): 24 s on one H200.", "HISS in our DFT code: both charges' relaxations, the points of both curves, and the searches for lower electronic states (144 atoms): 448 s on one H100.", "HISS relaxation of the perfect supercell, and band edges in the primitive cell, in our DFT code (144 atoms): 34 s on one H200.", "r²SCAN in our DFT code: both charges' relaxations, the points of both curves, and the searches for lower electronic states (144 atoms): 969 s on 32 vCPUs (Intel Xeon 6975P-C).", "r²SCAN relaxation of the perfect supercell, and band edges in the primitive cell, in our DFT code (144 atoms): 17 s on 32 vCPUs (AMD EPYC)."]}